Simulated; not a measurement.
{"formula": "BaSiTe3", "space_group": "P-1", "property": "band gap", "method": {"name": "HSE06, without phonons or spin–orbit coupling, but for the values that name the coupling", "program": "dft", "known_error": "In our tests on 150 semiconductors to which it gave 1 to 4 eV, HSE06 missed the measured gap by 0.3 eV on average, and was up to about 1 eV too narrow in ionic ones."}, "notes": ["The change that spin–orbit coupling makes to the gap is from HSE06 made self-consistent with it.", "In our tests on 16 gaps under 4 eV, HSE06 with the coupling was 0.2 eV narrower than measured on average, and it can be 1 eV narrower in an ionic crystal."], "values": {"band_gap_eV": 1.56, "gap_type": "direct", "valence_top_at": "Γ", "conduction_bottom_at": "Γ", "least_direct_gap_eV": 1.56, "band_gap_with_spin_orbit_eV": 1.42, "least_direct_gap_with_spin_orbit_eV": 1.42}, "structure": {"cell": {"a": 5.687, "b": 7.865, "c": 8.111, "alpha": 79.79, "beta": 86.97, "gamma": 88.45}, "sites": [["Ba", "2i", 0.2344, 0.1646, 0.182], ["Si", "2i", 0.0003, 0.3271, 0.6556], ["Te", "2i", 0.2243, 0.608, 0.615], ["Te", "2i", 0.2399, 0.7026, 0.0779], ["Te", "2i", 0.2644, 0.0784, 0.6337]], "relaxed_in": "r²SCAN+rVV10", "starting_structure": "a calculated one from the Alexandria database"}, "ground_state": {"method": "r²SCAN+rVV10", "program": "dft", "energy_above_hull_meV_per_atom": 65, "band_gap_eV": 1.2, "band_gap_with_spin_orbit_eV": 1.09, "magnetic_order": "none"}, "run_times": {"this_property": ["HSE06 single point with band energies (10 atoms, 48 k-points, bands at 6 k-points): 20 s on 32 vCPUs (AMD EPYC).", "HSE06 single point with band energies (10 atoms, 12 k-points, bands at 1 k-point): 18 s on 16 vCPUs (Intel Xeon).", "HSE06+SOC single point with band energies (10 atoms, 12 k-points, bands at 1 k-point): 93 s on 16 vCPUs (AMD EPYC).", "Together these used 40 vCPU-minutes."]}}